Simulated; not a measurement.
{"material": "amorphous In₀.₆Ta₀.₄O₁.₉ on GaP", "family": "amorphous insulators on silicon, germanium and other cubic channels", "design": {"channel": "GaP", "host": "In", "guest": "Ta", "share": 0.4, "nitrogen": 0}, "what": "one periodic stack of amorphous In₀.₆Ta₀.₄O₁.₉ and GaP(001), with two interfaces", "formula": "Ga48In25Ta17O92P40", "method": "A stack is periodic, with two abrupt interfaces on GaP(001), and has no native oxide, interlayer, hydrogen or fixed charge. Both of the channel's faces end in Ga. The insulator has just enough extra anions to take the electrons of the faces' cut bonds. The insulator was melted and quenched between the faces by the learned potential PET-MAD, with every mass set to 25 u, under restraints that keep the channel whole, its back bonds free of anions, the anions apart and the film unpolarised. Then r²SCAN relaxed it for up to about eight steps at one k-point, with the channel's inner planes held, and lined up the two sides by the potentials at their atoms. The insulator's edges are medians over 6 cells of the glass alone, which PET-MAD quenched and r²SCAN relaxed. They are from PBE0 with 1/ε∞ of exact exchange, in one snapshot of PET-MAD's zero-point and 300 K vibrations. The channel's edges are HSE06's at r²SCAN's lattice, with the valence edge raised as spin–orbit coupling raises r²SCAN's. The code is our DFT code, but for the channel's lattice and spin–orbit shift and the glass's ε∞, which are VASP's.", "check_against_measurements": {"summary": "This method failed its check, against internal photoemission from one group on 12 channels and photoemission from seven groups on silicon. Between channels, a change in the insulator's conduction edge over the channel's valence edge was 0.68 eV off (root mean square), where 0.5 was allowed and predicting no change gives 0.70. A change of insulator was 0.69 eV off for electrons, against 0.64, and 0.87 for holes, against 0.92. Without silica, both were about twice as far off as predicting no change. Against internal photoemission, the conduction edges of insulators other than silica lay 0.5 eV too low on silicon, on average, and 0.5 eV too high on germanium. Barriers for holes were 0.7 eV too high on average, and Al₂O₃'s and HfO₂'s on silicon 0.9 to 2.3 eV too high. Nine of the alloy channels weren't compared, SiGe among them. The channel's gap, which the barrier for electrons subtracts, is unchecked, as are the density, the permittivity and the bonds.", "properties": {}}, "caveats": ["The potential feels no long-range field, and it sets where the ions near the interface end up, and so the interface's dipole. Melting eight pairs again in r²SCAN moved their mean barriers by up to 0.7 eV, and the standard errors leave that out.", "A stack has a gap if r²SCAN gives it over 0.3 eV at its one k-point. The others are averaged in, and the mean is unsound if they are the majority.", "By our own rule, a cell is partly crystallised if its cations' strongest Bragg peak is over half a perfect crystal's. Glassy ones have 0.15 to 0.4 of it, and some lie between.", "The hybrid's gaps of these glasses can miss those of real films by about 2 eV either way. Silica's is 9.9 eV against a measured 8.9 (Afanas'ev and Stesmans, 2000)."], "this_stack": {"electron_barrier_ev": -0.463, "hole_barrier_ev": 2.615, "r2scan_gap_at_one_k_point_ev": 1.284}, "mean_of_all_stacks": {"electron_barrier_ev": -0.328, "hole_barrier_ev": 2.48, "percent_with_a_gap": 90.0}, "partly_crystallised": false, "strongest_bragg_peak_of_the_cations": 0.295, "mean_atom_of_the_channel_faces": {"bonds_to_insulator_anions": 2.0, "bonds_to_insulator_cations": 0.0, "bonds_along_the_face": 0.0, "share_with_under_four_bonds": 0.0}, "largest_force_left_ev_angstrom": 0.091, "quench_ps": 14.4, "structure_from_learned_potential": {"lattice_angstrom": [[10.9, 0.0, 0.0], [0.0, 10.9, 0.0], [0.0, 0.0, 31.085]], "sites_fractional": [["Ga", 0.0196, 0.0151, 0.4413], ["Ga", 0.2416, 0.2285, 0.437], ["Ga", 0.975, 0.4749, 0.4387], ["Ga", 0.2639, 0.7668, 0.4387], ["Ga", 0.5044, 0.0049, 0.4463], ["Ga", 0.7571, 0.253, 0.4339], ["Ga", 0.5217, 0.5158, 0.4359], ["Ga", 0.741, 0.7395, 0.4412], ["P", 0.1255, 0.3726, 0.3969], ["P", 0.3845, 0.1232, 0.3958], ["P", 0.1229, 0.8741, 0.3961], ["P", 0.3732, 0.6235, 0.3962], ["P", 0.6287, 0.3779, 0.3923], ["P", 0.8838, 0.1221, 0.3946], ["P", 0.6309, 0.8823, 0.3989], ["P", 0.875, 0.6243, 0.3965], ["Ga", 0.0031, 0.2503, 0.3508], ["Ga", 0.2529, 0.0004, 0.3522], ["Ga", 0.9997, 0.7495, 0.3518], ["Ga", 0.2496, 0.4992, 0.352], ["Ga", 0.5005, 0.2514, 0.351], ["Ga", 0.7528, 0.9998, 0.3522], ["Ga", 0.5027, 0.7545, 0.3536], ["Ga", 0.7521, 0.5035, 0.3499], ["P", 0.125, 0.125, 0.3068], ["P", 0.375, 0.375, 0.3068], ["P", 0.125, 0.625, 0.3068], ["P", 0.375, 0.875, 0.3068], ["P", 0.625, 0.125, 0.3068], ["P", 0.875, 0.375, 0.3068], ["P", 0.625, 0.625, 0.3068], ["P", 0.875, 0.875, 0.3068], ["Ga", 0.0, 0.0, 0.263], ["Ga", 0.25, 0.25, 0.263], ["Ga", 0.0, 0.5, 0.263], ["Ga", 0.25, 0.75, 0.263], ["Ga", 0.5, 0.0, 0.263], ["Ga", 0.75, 0.25, 0.263], ["Ga", 0.5, 0.5, 0.263], ["Ga", 0.75, 0.75, 0.263], ["P", 0.125, 0.375, 0.2192], ["P", 0.375, 0.125, 0.2192], ["P", 0.125, 0.875, 0.2192], ["P", 0.375, 0.625, 0.2192], ["P", 0.625, 0.375, 0.2192], ["P", 0.875, 0.125, 0.2192], ["P", 0.625, 0.875, 0.2192], ["P", 0.875, 0.625, 0.2192], ["Ga", 0.0, 0.25, 0.1753], ["Ga", 0.25, 0.0, 0.1753], ["Ga", 0.0, 0.75, 0.1753], ["Ga", 0.25, 0.5, 0.1753], ["Ga", 0.5, 0.25, 0.1753], ["Ga", 0.75, 0.0, 0.1753], ["Ga", 0.5, 0.75, 0.1753], ["Ga", 0.75, 0.5, 0.1753], ["P", 0.125, 0.125, 0.1315], ["P", 0.375, 0.375, 0.1315], ["P", 0.125, 0.625, 0.1315], ["P", 0.375, 0.875, 0.1315], ["P", 0.625, 0.125, 0.1315], ["P", 0.875, 0.375, 0.1315], ["P", 0.625, 0.625, 0.1315], ["P", 0.875, 0.875, 0.1315], ["Ga", 0.9989, 0.9989, 0.0868], ["Ga", 0.2512, 0.2538, 0.0848], ["Ga", 0.997, 0.5049, 0.0845], ["Ga", 0.2494, 0.749, 0.0876], ["Ga", 0.4965, 0.0043, 0.0863], ["Ga", 0.7555, 0.2467, 0.088], ["Ga", 0.4999, 0.4984, 0.0877], ["Ga", 0.7485, 0.7566, 0.0869], ["P", 0.1218, 0.377, 0.0385], ["P", 0.3868, 0.1377, 0.04], ["P", 0.1237, 0.8723, 0.0437], ["P", 0.3744, 0.6243, 0.0439], ["P", 0.6353, 0.377, 0.0472], ["P", 0.872, 0.1192, 0.0422], ["P", 0.6228, 0.8812, 0.0415], ["P", 0.8782, 0.647, 0.0412], ["Ga", 0.0111, 0.2251, 0.9986], ["Ga", 0.2477, 0.0083, 0.0064], ["Ga", 0.0156, 0.7524, 0.9905], ["Ga", 0.2314, 0.5252, 0.9975], ["Ga", 0.5438, 0.2501, 0.9953], ["Ga", 0.7308, 0.0162, 0.9944], ["Ga", 0.5141, 0.7405, 0.001], ["Ga", 0.7435, 0.5186, 0.0053], ["O", 0.4623, 0.1714, 0.8533], ["O", 0.9976, 0.7542, 0.5766], ["O", 0.7699, 0.2664, 0.5636], ["O", 0.6959, 0.5623, 0.7152], ["O", 0.7818, 0.8125, 0.7471], ["O", 0.4026, 0.1956, 0.6652], ["Ta", 0.996, 0.1142, 0.6471], ["O", 0.8621, 0.4585, 0.9691], ["O", 0.7783, 0.7014, 0.8932], ["O", 0.1266, 0.6369, 0.9732], ["In", 0.7209, 0.3777, 0.6972], ["O", 0.6651, 0.2435, 0.7459], ["O", 0.9874, 0.7034, 0.7508], ["O", 0.6598, 0.1475, 0.4639], ["In", 0.159, 0.9649, 0.7152], ["Ta", 0.5627, 0.019, 0.8553], ["Ta", 0.4045, 0.3625, 0.6736], ["O", 0.4081, 0.2902, 0.7891], ["In", 0.8837, 0.8743, 0.5406], ["O", 0.9768, 0.9508, 0.6835], ["O", 0.0018, 0.7944, 0.9305], ["O", 0.2318, 0.2058, 0.8952], ["In", 0.6027, 0.9161, 0.7477], ["O", 0.5004, 0.9825, 0.6046], ["O", 0.4134, 0.5797, 0.8024], ["In", 0.3684, 0.8721, 0.5218], ["O", 0.4739, 0.6523, 0.6404], ["In", 0.126, 0.0639, 0.9186], ["O", 0.691, 0.6794, 0.8068], ["O", 0.8642, 0.3576, 0.4634], ["O", 0.3235, 0.4557, 0.6289], ["O", 0.2845, 0.4883, 0.5476], ["In", 0.8589, 0.1519, 0.7388], ["O", 0.9689, 0.3225, 0.8521], ["O", 0.7389, 0.018, 0.7162], ["O", 0.4442, 0.8841, 0.8432], ["O", 0.619, 0.634, 0.4612], ["O", 0.2051, 0.0071, 0.6512], ["O", 0.7629, 0.3998, 0.8912], ["O", 0.5414, 0.2715, 0.5546], ["O", 0.2474, 0.9741, 0.5619], ["In", 0.912, 0.3893, 0.5291], ["Ta", 0.8204, 0.8764, 0.688], ["O", 0.75, 0.4993, 0.5467], ["O", 0.7953, 0.9164, 0.9521], ["Ta", 0.9134, 0.3934, 0.9166], ["O", 0.2187, 0.7492, 0.4965], ["O", 0.0563, 0.1403, 0.7117], ["In", 0.6404, 0.651, 0.5285], ["O", 0.7205, 0.9483, 0.8661], ["In", 0.3093, 0.4529, 0.7688], ["O", 0.0311, 0.5054, 0.8953], ["O", 0.0137, 0.0239, 0.5923], ["O", 0.2755, 0.9344, 0.9539], ["O", 0.9298, 0.8198, 0.8343], ["Ta", 0.0531, 0.4724, 0.8244], ["Ta", 0.6642, 0.388, 0.5871], ["O", 0.6093, 0.6026, 0.9795], ["O", 0.1381, 0.7772, 0.6763], ["O", 0.2606, 0.6293, 0.7384], ["O", 0.0537, 0.5254, 0.6741], ["Ta", 0.3627, 0.866, 0.9051], ["Ta", 0.3868, 0.6065, 0.5931], ["In", 0.0698, 0.3427, 0.7065], ["In", 0.1413, 0.6594, 0.9038], ["In", 0.124, 0.6283, 0.5349], ["In", 0.9356, 0.5961, 0.6221], ["O", 0.8548, 0.7186, 0.6633], ["O", 0.3051, 0.2412, 0.5727], ["In", 0.1647, 0.3625, 0.5905], ["O", 0.8543, 0.1907, 0.6575], ["O", 0.4608, 0.7171, 0.5484], ["O", 0.4852, 0.4478, 0.4878], ["O", 0.9796, 0.982, 0.4988], ["O", 0.3856, 0.8745, 0.4545], ["In", 0.3397, 0.7566, 0.7997], ["O", 0.2166, 0.3834, 0.8289], ["O", 0.5854, 0.3588, 0.6447], ["O", 0.4441, 0.7409, 0.9465], ["O", 0.3053, 0.513, 0.9437], ["O", 0.0538, 0.2697, 0.5442], ["In", 0.1116, 0.0954, 0.5322], ["In", 0.6989, 0.5448, 0.8556], ["In", 0.083, 0.9632, 0.8223], ["O", 0.0882, 0.466, 0.7636], ["O", 0.966, 0.2414, 0.9405], ["O", 0.2594, 0.3628, 0.7102], ["In", 0.872, 0.1574, 0.8482], ["O", 0.4973, 0.0141, 0.5066], ["Ta", 0.4, 0.3586, 0.5288], ["O", 0.6862, 0.1802, 0.8428], ["O", 0.521, 0.4928, 0.5715], ["O", 0.7719, 0.4862, 0.6309], ["O", 0.2101, 0.9364, 0.876], ["Ta", 0.8459, 0.8531, 0.8991], ["O", 0.0167, 0.5269, 0.4927], ["O", 0.7959, 0.9648, 0.6334], ["O", 0.9683, 0.0193, 0.8819], ["O", 0.307, 0.7174, 0.8786], ["O", 0.6433, 0.1389, 0.9718], ["O", 0.9316, 0.069, 0.7931], ["Ta", 0.1103, 0.6467, 0.7137], ["O", 0.2401, 0.7013, 0.5911], ["Ta", 0.2918, 0.2252, 0.8404], ["O", 0.2011, 0.1176, 0.8097], ["Ta", 0.4772, 0.5344, 0.9396], ["O", 0.4965, 0.9828, 0.9112], ["In", 0.5631, 0.5933, 0.7617], ["O", 0.8879, 0.337, 0.7269], ["O", 0.1431, 0.1139, 0.4638], ["In", 0.1389, 0.8625, 0.6103], ["O", 0.7213, 0.9702, 0.5563], ["O", 0.5093, 0.3746, 0.9571], ["O", 0.6264, 0.4193, 0.8073], ["O", 0.3149, 0.2768, 0.4873], ["O", 0.1899, 0.876, 0.7729], ["In", 0.6442, 0.1263, 0.5283], ["In", 0.3449, 0.0924, 0.6126], ["O", 0.5287, 0.5429, 0.8852], ["Ta", 0.6499, 0.9027, 0.6091], ["O", 0.8887, 0.5502, 0.8148], ["In", 0.6593, 0.6418, 0.6564], ["O", 0.1239, 0.1059, 0.9831], ["O", 0.1237, 0.624, 0.8338], ["O", 0.4817, 0.4404, 0.7204], ["O", 0.7816, 0.7648, 0.4991], ["O", 0.4846, 0.7767, 0.7522], ["O", 0.0309, 0.4977, 0.5779], ["O", 0.5601, 0.0472, 0.7917], ["Ta", 0.5799, 0.2576, 0.7986], ["O", 0.6838, 0.7388, 0.591], ["Ta", 0.8602, 0.7148, 0.7934], ["O", 0.0939, 0.2593, 0.6409], ["O", 0.6385, 0.8376, 0.671]]}, "structure_after_r2scan": {"lattice_angstrom": [[10.9, 0.0, 0.0], [0.0, 10.9, 0.0], [0.0, 0.0, 31.085]], "sites_fractional": [["Ga", 0.0177, 0.012, 0.4421], ["Ga", 0.2372, 0.2253, 0.4359], ["Ga", 0.9711, 0.4718, 0.4386], ["Ga", 0.2599, 0.7612, 0.4383], ["Ga", 0.4981, 0.999, 0.4458], ["Ga", 0.7532, 0.2488, 0.4342], ["Ga", 0.5183, 0.5117, 0.4363], ["Ga", 0.7381, 0.7351, 0.4418], ["P", 0.1226, 0.3712, 0.3968], ["P", 0.3818, 0.1207, 0.3955], ["P", 0.1202, 0.8717, 0.3963], ["P", 0.3711, 0.6198, 0.3962], ["P", 0.626, 0.3751, 0.3927], ["P", 0.8819, 0.1194, 0.3951], ["P", 0.6293, 0.8793, 0.3993], ["P", 0.8726, 0.6222, 0.3966], ["Ga", 0.0006, 0.2481, 0.3508], ["Ga", 0.2503, 0.9981, 0.352], ["Ga", 0.9976, 0.7478, 0.3515], ["Ga", 0.2477, 0.4972, 0.3515], ["Ga", 0.4988, 0.2494, 0.3506], ["Ga", 0.7509, 0.9981, 0.3521], ["Ga", 0.5011, 0.752, 0.3536], ["Ga", 0.7498, 0.501, 0.35], ["P", 0.125, 0.125, 0.3068], ["P", 0.375, 0.375, 0.3068], ["P", 0.125, 0.625, 0.3068], ["P", 0.375, 0.875, 0.3068], ["P", 0.625, 0.125, 0.3068], ["P", 0.875, 0.375, 0.3068], ["P", 0.625, 0.625, 0.3068], ["P", 0.875, 0.875, 0.3068], ["Ga", 0.0, 0.0, 0.263], ["Ga", 0.25, 0.25, 0.263], ["Ga", 0.0, 0.5, 0.263], ["Ga", 0.25, 0.75, 0.263], ["Ga", 0.5, 0.0, 0.263], ["Ga", 0.75, 0.25, 0.263], ["Ga", 0.5, 0.5, 0.263], ["Ga", 0.75, 0.75, 0.263], ["P", 0.125, 0.375, 0.2192], ["P", 0.375, 0.125, 0.2192], ["P", 0.125, 0.875, 0.2192], ["P", 0.375, 0.625, 0.2192], ["P", 0.625, 0.375, 0.2192], ["P", 0.875, 0.125, 0.2192], ["P", 0.625, 0.875, 0.2192], ["P", 0.875, 0.625, 0.2192], ["Ga", 0.0, 0.25, 0.1753], ["Ga", 0.25, 0.0, 0.1753], ["Ga", 0.0, 0.75, 0.1753], ["Ga", 0.25, 0.5, 0.1753], ["Ga", 0.5, 0.25, 0.1753], ["Ga", 0.75, 0.0, 0.1753], ["Ga", 0.5, 0.75, 0.1753], ["Ga", 0.75, 0.5, 0.1753], ["P", 0.125, 0.125, 0.1315], ["P", 0.375, 0.375, 0.1315], ["P", 0.125, 0.625, 0.1315], ["P", 0.375, 0.875, 0.1315], ["P", 0.625, 0.125, 0.1315], ["P", 0.875, 0.375, 0.1315], ["P", 0.625, 0.625, 0.1315], ["P", 0.875, 0.875, 0.1315], ["Ga", 0.9979, 0.9992, 0.0872], ["Ga", 0.2503, 0.2532, 0.0851], ["Ga", 0.9966, 0.5046, 0.0847], ["Ga", 0.2483, 0.7491, 0.0878], ["Ga", 0.4963, 0.0042, 0.0865], ["Ga", 0.7541, 0.2472, 0.0881], ["Ga", 0.4992, 0.4986, 0.0879], ["Ga", 0.7473, 0.7572, 0.0871], ["P", 0.1199, 0.3753, 0.0384], ["P", 0.3855, 0.137, 0.0401], ["P", 0.1214, 0.8713, 0.0437], ["P", 0.3721, 0.6229, 0.0436], ["P", 0.6321, 0.3762, 0.0469], ["P", 0.8686, 0.1174, 0.0422], ["P", 0.6208, 0.8805, 0.0411], ["P", 0.8761, 0.6463, 0.0412], ["Ga", 0.0086, 0.2222, 0.9993], ["Ga", 0.2462, 0.0071, 0.0069], ["Ga", 0.0123, 0.752, 0.9908], ["Ga", 0.2286, 0.5231, 0.9973], ["Ga", 0.5377, 0.2488, 0.9957], ["Ga", 0.7263, 0.0173, 0.9942], ["Ga", 0.511, 0.739, 0.0009], ["Ga", 0.7396, 0.5185, 0.0058], ["O", 0.4567, 0.1689, 0.853], ["O", 0.991, 0.75, 0.5771], ["O", 0.7589, 0.2577, 0.565], ["O", 0.6872, 0.5587, 0.7171], ["O", 0.7739, 0.8075, 0.7484], ["O", 0.3939, 0.1891, 0.6648], ["Ta", 0.9958, 0.108, 0.6479], ["O", 0.8571, 0.4548, 0.9696], ["O", 0.7749, 0.6993, 0.8929], ["O", 0.121, 0.6342, 0.9742], ["In", 0.705, 0.3743, 0.7], ["O", 0.6568, 0.2361, 0.7468], ["O", 0.9805, 0.6981, 0.752], ["O", 0.6557, 0.1451, 0.4646], ["In", 0.1538, 0.9597, 0.7162], ["Ta", 0.5602, 0.0168, 0.8559], ["Ta", 0.3952, 0.3551, 0.6743], ["O", 0.3992, 0.284, 0.7887], ["In", 0.8797, 0.8723, 0.5407], ["O", 0.9709, 0.9448, 0.6853], ["O", 0.9992, 0.793, 0.9304], ["O", 0.2247, 0.2007, 0.8949], ["In", 0.5953, 0.909, 0.7488], ["O", 0.4953, 0.9766, 0.6053], ["O", 0.4027, 0.5732, 0.8033], ["In", 0.3641, 0.8642, 0.5213], ["O", 0.4657, 0.6425, 0.6409], ["In", 0.1209, 0.058, 0.9197], ["O", 0.6837, 0.6727, 0.8076], ["O", 0.8601, 0.3554, 0.4629], ["O", 0.3168, 0.4454, 0.6286], ["O", 0.2776, 0.4804, 0.548], ["In", 0.85, 0.1454, 0.7378], ["O", 0.9595, 0.3157, 0.8525], ["O", 0.7296, 0.0105, 0.7154], ["O", 0.4439, 0.8804, 0.844], ["O", 0.6149, 0.6308, 0.4615], ["O", 0.1981, 0.0031, 0.6519], ["O", 0.7553, 0.3927, 0.8922], ["O", 0.5298, 0.263, 0.5562], ["O", 0.2437, 0.9629, 0.5625], ["In", 0.9045, 0.386, 0.5285], ["Ta", 0.8151, 0.8696, 0.6888], ["O", 0.7419, 0.4895, 0.5465], ["O", 0.79, 0.9162, 0.9516], ["Ta", 0.906, 0.3857, 0.918], ["O", 0.2155, 0.7418, 0.4963], ["O", 0.0535, 0.1357, 0.7122], ["In", 0.6366, 0.6446, 0.5286], ["O", 0.7194, 0.9479, 0.8659], ["In", 0.2988, 0.447, 0.7696], ["O", 0.0253, 0.4961, 0.8963], ["O", 0.0124, 0.0195, 0.5931], ["O", 0.2715, 0.9321, 0.954], ["O", 0.9253, 0.816, 0.8345], ["Ta", 0.0444, 0.4637, 0.8258], ["Ta", 0.6566, 0.3806, 0.5882], ["O", 0.6041, 0.6002, 0.9791], ["O", 0.133, 0.7727, 0.6771], ["O", 0.2522, 0.6199, 0.7379], ["O", 0.0466, 0.5209, 0.6746], ["Ta", 0.3597, 0.8649, 0.9055], ["Ta", 0.3797, 0.5993, 0.593], ["In", 0.0604, 0.3386, 0.7074], ["In", 0.1455, 0.6448, 0.9055], ["In", 0.1159, 0.6255, 0.5351], ["In", 0.927, 0.5897, 0.6227], ["O", 0.8482, 0.7093, 0.6655], ["O", 0.2873, 0.2256, 0.57], ["In", 0.1558, 0.3562, 0.5898], ["O", 0.8501, 0.1755, 0.6591], ["O", 0.4545, 0.7082, 0.5487], ["O", 0.4813, 0.4437, 0.4886], ["O", 0.9809, 0.9775, 0.4998], ["O", 0.3807, 0.8693, 0.454], ["In", 0.3336, 0.7519, 0.8032], ["O", 0.2087, 0.3755, 0.8291], ["O", 0.5779, 0.351, 0.6459], ["O", 0.4392, 0.7399, 0.946], ["O", 0.2957, 0.5177, 0.9412], ["O", 0.0415, 0.2638, 0.5446], ["In", 0.1145, 0.094, 0.5328], ["In", 0.6955, 0.5394, 0.8569], ["In", 0.0769, 0.9582, 0.8228], ["O", 0.0785, 0.4582, 0.7646], ["O", 0.9605, 0.2339, 0.9411], ["O", 0.2514, 0.3554, 0.7108], ["In", 0.8633, 0.1494, 0.8486], ["O", 0.4908, 0.0084, 0.5063], ["Ta", 0.3944, 0.3529, 0.5284], ["O", 0.6781, 0.1772, 0.8436], ["O", 0.514, 0.4847, 0.5722], ["O", 0.7618, 0.4817, 0.631], ["O", 0.2087, 0.9375, 0.8755], ["Ta", 0.8448, 0.8501, 0.8999], ["O", 0.0112, 0.5237, 0.4928], ["O", 0.794, 0.9491, 0.6326], ["O", 0.9642, 0.0146, 0.8818], ["O", 0.302, 0.7193, 0.8765], ["O", 0.6395, 0.1405, 0.9713], ["O", 0.9241, 0.0655, 0.7928], ["Ta", 0.1023, 0.6418, 0.714], ["O", 0.2324, 0.6936, 0.5916], ["Ta", 0.284, 0.2177, 0.8402], ["O", 0.1929, 0.1124, 0.8086], ["Ta", 0.4708, 0.5339, 0.9398], ["O", 0.4919, 0.9832, 0.9114], ["In", 0.5536, 0.5876, 0.7636], ["O", 0.8769, 0.3316, 0.7257], ["O", 0.1409, 0.1118, 0.464], ["In", 0.1332, 0.8564, 0.6108], ["O", 0.7143, 0.9625, 0.5563], ["O", 0.4952, 0.3743, 0.9582], ["O", 0.618, 0.4149, 0.8077], ["O", 0.3125, 0.2739, 0.4858], ["O", 0.1847, 0.8695, 0.7736], ["In", 0.6364, 0.1198, 0.5287], ["In", 0.3391, 0.0849, 0.6121], ["O", 0.5246, 0.5393, 0.8857], ["Ta", 0.6439, 0.8941, 0.6091], ["O", 0.882, 0.545, 0.8156], ["In", 0.651, 0.6359, 0.6578], ["O", 0.1227, 0.1048, 0.9835], ["O", 0.1192, 0.6131, 0.8358], ["O", 0.4769, 0.4329, 0.7204], ["O", 0.7794, 0.7589, 0.4998], ["O", 0.4751, 0.7708, 0.7541], ["O", 0.023, 0.4939, 0.5781], ["O", 0.5531, 0.0425, 0.792], ["Ta", 0.571, 0.253, 0.7994], ["O", 0.6773, 0.7299, 0.5915], ["Ta", 0.8527, 0.7103, 0.7944], ["O", 0.0845, 0.2586, 0.6414], ["O", 0.6322, 0.8301, 0.6711]]}, "definitions": "The barrier for holes is the channel's valence edge less the insulator's, and that for electrons is the insulator's conduction edge less the channel's. By our own rule, the glass's valence edge passes over one filled level for every 20 anions, which in oxides usually puts it 0.2 to 0.7 eV under the highest, and with nitrogen can put it further. Its conduction edge passes over up to as many empty levels that are spread over fewer than ten atoms.", "run_times": ["r²SCAN and HSE06 on the channel's crystal in our DFT code (8 atoms): 15 s on 16 vCPUs (AMD EPYC).", "melt, quench and vibrations of the glass with PET-MAD, 6 runs (110 atoms): 919 to 1,064 s each on 4 vCPUs (Intel Xeon).", "r²SCAN relaxation of the glass in our DFT code, 6 runs (110 atoms): 269 to 684 s each on 16 vCPUs (AMD EPYC, Intel Xeon).", "levels of the glass in our DFT code, once with HSE06 and twice with dielectric-dependent PBE0, 6 runs (110 atoms): 486 to 1,222 s each on 16 vCPUs (Intel Xeon).", "melt and quench of the insulator on the channel with PET-MAD, 10 runs (222 atoms): 663 to 2,056 s each on 16 vCPUs (AMD EPYC, Intel Xeon).", "r²SCAN relaxation of the stack in our DFT code, 10 runs (222 atoms): 133 to 417 s each on 16 vCPUs (AMD EPYC, Intel Xeon)."]}